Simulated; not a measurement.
{"formula": "SrF2", "space_group": "Fm-3m", "property": "a first look at the mean thermal expansion and, from orthorhombic up, each axis's", "method": {"name": "quasi-harmonic phonons in a learned potential, starting from the crystal as relaxed in r²SCAN", "program": "the learned potential PET-OMat", "settings": {"potential": "PET-OMat"}, "run_in": "PET-OMat", "by_quantity": ["bulk modulus: PET-OMat, Reuss's bound at 300 K, on a structure that the potential relaxed and DFT didn't", "Grüneisen parameter, linear thermal expansion: PET-OMat, quasi-harmonic to first order, on a structure that the potential relaxed and DFT didn't, at 300 K", "heat capacity: PET-OMat, quasi-harmonic to first order, at constant pressure, on a structure that the potential relaxed and DFT didn't, at 300 K"], "in_general": "The potential, not DFT, relaxes the crystal, whose phonons are calculated with it pulled and pushed. Grüneisen's relation gives the expansion, at the volume of 0 K. A potential's phonons can change erratically with strain. Which axis expands most is often wrong. The potential gives the forces and stresses. Our own scripts relax the crystal and take its compliance and force constants by finite differences, phonopy interpolates those, and the scripts sum over the modes.", "caveats": ["This first-order formula was chosen here over the full quasi-harmonic one because it matched measured expansions better, and this crystal may have been among those compared."]}, "notes": ["Thermal expansion, quasi-harmonic to first order, in the learned potential PET-OMat, which learned PBE. The potential itself relaxed the crystal, to 16.80 Å³ per atom, and every value here is for that structure, which DFT didn't relax. The phonons are on a dense mesh, with the crystal pulled and pushed a little. It leaves out electrons, spins, defects, melting and other changes of phase, and any anharmonicity beyond the modes' shift with strain."], "values": {"mean_linear_thermal_expansion_at_300_K_by_a_learned_potential_in_10⁻⁶/K": 20.7, "mean_linear_thermal_expansion_from_300_to_1000_K_by_a_learned_potential_in_10⁻⁶/K": null, "mean_Grüneisen_parameter_at_300_K_by_a_learned_potential": 1.74, "thermal_pressure_coefficient_at_300_K_by_a_learned_potential_in_MPa/K": 3.9, "Reuss_bulk_modulus_at_300_K_by_a_learned_potential_in_GPa": "60.5 (and 64.8 at 0 K without vibrations)", "heat_capacity_at_constant_pressure_at_300_K_by_a_learned_potential_in_J/(K·mol_of_atoms)": 23.7, "thermal_expansion_along_a_at_300_K_by_a_learned_potential_in_10⁻⁶/K": 20.7, "thermal_expansion_along_b_at_300_K_by_a_learned_potential_in_10⁻⁶/K": 20.7, "thermal_expansion_along_c_at_300_K_by_a_learned_potential_in_10⁻⁶/K": 20.7}, "structure": {"cell": {"a": 5.791}, "sites": [["Sr", "4a", 0, 0, 0], ["F", "8c", 0.25, 0.25, 0.25]], "relaxed_in": "r²SCAN", "starting_structure": "a measured one from the Crystallography Open Database"}, "notes_on_the_results": {"notes": ["At 300 K the mean linear coefficient is 20.7 × 10⁻⁶/K. The mean coefficient is 11.8 at 100 K, 18.7 at 200 K, 21.5 at 400 K, 21.8 at 500 K and 22.2 at 700 K. By 1000 K its mean length has changed by over 1.7%, beyond which this first-order theory isn't trusted. At face value, and if the crystal stays solid, it gives an average of 21.9 from 300 to 1000 K, which isn't counted as a result. The modes and the stiffness are kept as at 0 K, so a real crystal's coefficient usually rises further when hot.", "At 300 K the coefficient is the mean Grüneisen parameter, 1.74, times the heat capacity, 2.24 J/(K cm³), over three times the bulk modulus, 62.9 GPa by Reuss's bound, all at the volume that zero-point motion gives at 0 K. The first two multiply to the thermal pressure coefficient, by which the pressure rises at fixed volume: 3.90 MPa/K.", "The lowest third of the modes, at 118 cm⁻¹ on average and with 76% of their kinetic energy on Sr, have a Grüneisen parameter of 1.45, and add 6.1 × 10⁻⁶/K to the mean coefficient. For the middle third (200 cm⁻¹, 80% on F) those are 2.26 and 9.0, and for the highest (284 cm⁻¹, 96% on F) 1.52 and 5.6.", "Zero-point motion changes the static crystal's volume by +0.98%, and warming to 300 K by a further +1.22%. That takes the bulk modulus from the static crystal's 64.8 GPa to 60.5. The heat capacity at 300 K is 22.9 J/(K·mol of atoms) at constant volume, and 23.7 at constant pressure."]}, "run_times": {"this_calculation": ["The learned potential PET-OMat, relaxation (3 atoms): 7 s on 4 vCPUs (AMD EPYC).", "The learned potential PET-OMat, relaxation, and quasi-harmonic phonons in supercells (3-atom unit cell): 25 s on 4 vCPUs (AMD EPYC).", "Together these used 2.1 vCPU-minutes."]}}